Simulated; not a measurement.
{"formula": "KBe2InF8", "space_group": "C2/m", "property": "electric field gradients and quadrupole couplings", "method": {"name": "r²SCAN", "program": "dft", "known_error": "In our tests on 74 crystals, 83 quadrupole couplings of various elements lay typically 10% from the measured ones, and within 25% four times in five, though small ones can be far off."}, "notes": ["The gradients are for atoms at rest. Vzz is the tensor's principal value of largest size. A coupling is the size of eQVzz/h, for the isotope's tabulated quadrupole moment Q (Stone, IAEA, INDC(NDS)-0833, 2021). A site's number counts its element's sites in the structure's order.", "Spin–orbit coupling is left out, which can move the gradients at and beside In. In our tests it moved some heavy elements' by next to nothing, and Bi's in Bi₂Se₃ by over half.", "The remaining notes are on the crystal's structure and ground state.", "The gap of a halide in r²SCAN is typically 25 to 35% too narrow, by our tests."], "values": {"sites": {"K": {"Vzz_1e21_V_per_m2": -2.34, "asymmetry": 0.01, "isotope": "39K", "quadrupole_coupling_size_MHz": 3.42, "highest_NQR_line_MHz": 1.71}, "Be": {"Vzz_1e21_V_per_m2": -0.45, "asymmetry": 0.15, "isotope": "9Be", "quadrupole_coupling_size_MHz": 0.58, "highest_NQR_line_MHz": 0.291}, "In": {"Vzz_1e21_V_per_m2": -2.73, "asymmetry": 0.72, "Vzz_axis": "at 36° to its shortest bond (to F)", "isotope": "115In", "quadrupole_coupling_size_MHz": 51.0, "highest_NQR_line_MHz": 8.12}, "F1": {"Vzz_1e21_V_per_m2": 10.5, "asymmetry": 0.36}, "F2": {"Vzz_1e21_V_per_m2": 5.31, "asymmetry": 0.09}, "F3": {"Vzz_1e21_V_per_m2": 9.56, "asymmetry": 0.34}}}, "structure": {"cell": {"a": 8.114, "b": 5.373, "c": 7.923, "beta": 94.15}, "sites": [["K", "2a", 0, 0, 0], ["Be", "4i", 0.3758, 0, 0.715], ["In", "2c", 0, 0, 0.5], ["F", "4i", 0.2529, 0, 0.5513], ["F", "4i", 0.3022, 0, 0.8797], ["F", "8j", 0.0134, 0.2617, 0.3075]], "relaxed_in": "r²SCAN", "starting_structure": "a calculated one from the Alexandria database"}, "ground_state": {"method": "r²SCAN", "program": "dft", "energy_above_hull_meV_per_atom": 29, "magnetic_order": "none"}, "notes_on_the_results": {"notes": ["By Löwdin's projections, In's p orbital along the axis of Vzz holds 0.31 electrons, and the two across it 0.29 each on average. These counts move charge from anions to cations, so they compare only between sites with like neighbours, and to about 0.03 electron. In our tests an imbalance of under 0.2 electron followed the gradient poorly."]}, "run_times": {"this_property": ["r²SCAN single point with electric field gradients (12 atoms, 240 k-points): 20 s on 4 vCPUs (Intel Xeon).", "r²SCAN single point (12 atoms, 240 k-points): 28 s on 4 vCPUs (Intel Xeon).", "Together these used 3.2 vCPU-minutes."]}}